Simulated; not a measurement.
{"title": "Selective deposition: a molecule's loss from a full layer of SiMe₃(NEt₂) [(diethylamino)trimethylsilane] on amorphous HfO₂ with 6.7 OH per nm², by heat", "notation": "A star marks what is bound to the surface. Where an atom or a bond is called the face's, it may be the layer's.", "scope": "Only a few sorts of loss were searched, and “the by-product” is whatever leaves the layer. The molecule's going back as it came isn't among them. A step that takes a proton of the face's was tried only for a molecule with one nearby. No other isomer of what leaves was searched.", "series": [{"series": "Selective deposition: a molecule's loss from a layer of SiMe₃(NEt₂) [(diethylamino)trimethylsilane] on each surface, by heat", "what_changes": "the surface"}, {"series": "Selective deposition: a molecule's loss from a layer of each inhibitor on amorphous HfO₂ with 6.7 OH per nm², by heat", "what_changes": "the inhibitor"}], "method": {"slab": "The slab was cut from a glass that the learned potential PET-MAD-S 1.6 quenched from the melt, and that r²SCAN+rVV10 relaxed to zero stress. Its lower part is held, and carries three split water molecules. That potential placed the water, and annealed the slab, and r²SCAN+rVV10 then chose among several forms. It carries a layer of SiC₃H₉ from SiMe₃(NEt₂), held by Si–O bonds, in place of some of the face's H (SiMe₃(NEt₂) + H* → SiC₃H₉* + C₄H₁₁N), with 3 in the cell, or 2.5 per nm². Learned potentials proposed that packing, and it's full by our own criterion. For each sort of loss up to three molecules were tried, from the half that the potential finds better held (or the nearest pairs, for a disulfide), and the easiest is given. A weaker one may go sooner, and the last ones later. For this record DFT relaxed all but the 49 held atoms of the slab's 141 (Hf₂₈Si₃C₉H₃₈O₆₃), in a periodic cell of 11.05 by 10.82 Å at 92° (1.19 nm²) that is 32.5 Å high.", "dft": "Plane-wave PAW DFT, with a cutoff of 540 eV (around which the plane waves fade out), the Γ point alone, Gaussian smearing of 0.01 eV and a dipole correction. Each gas is one molecule in a box, at the same cutoff. Structures were converged on r²SCAN+rVV10's own forces, to 0.03 eV/Å unless a doubt says otherwise, by our optimiser, in which a learned potential only chooses the next point. Each energy is then a single point with a search for lower electronic states, magnetic ones included. The values in HSE06-D3(BJ), optB88-vdW, rev-vdW-DF2 and ωB97M-V are such single points on r²SCAN+rVV10's structures, and not those methods' own minima or saddles.", "search_for_reactions": "The sorts of reaction were chosen by rule, from the molecule's groups and the face's sites. Each was searched with the potential PET-MAD (PET-MAD-S 1.6, learned from r²SCAN without spin), with D3(BJ) added, from many conformers at a few sites of each kind, by climbing from half-made bonds and by driving them. DFT followed the likeliest paths of the likeliest sorts, going by their tops and by how firmly their products are held. A product is its own path's, and a lower one may lie at another site. A saddle has a negative curvature in DFT, and was followed down on both sides. No barrier was searched for between the layer and a path's own start. A lower path, or another reaction altogether, may exist.", "warnings": "The optimiser's points go through the program's interface for dynamics, which can warn of a trajectory's energy whenever the search jumps to an unrelated structure. A real change of electronic state at a given structure shows against its single point, and is then listed as a doubt.", "states": "All of these are r²SCAN+rVV10's, unless a key names another method. An atom's number is its place in the cell, and a bonded neighbour is any atom within about 1.3 times the sum of the covalent radii, which at a saddle can be a mere contact. Energies count from the surface before the step, with any arriving gas far away. An imaginary wavenumber is from DFT's curvature along a direction that the optimiser's model gave, so its size is a lower limit. A slab's gap and edges are those of the whole thin slab at its k-points, surface states and underside included, so they aren't the material's own. Where a molecule has no bound empty level, its LUMO is a state of its box. The dipole is the whole cell's, and is positive where its positive end is on top. Lists of vibrations hold the other atoms still, and so can give a smaller imaginary one. Positions are those of the molecule and the atoms that hold it, with the vacuum along +z."}, "known_errors": ["This method's transition states missed our check against measurements: r²SCAN+rVV10 put 18 of 19, mostly of small molecules on silicon and metals, lower against the gas than experiments do, and was off by 0.38 eV on average (76% of their mean size, or 3.7 decades in a rate at 250 °C), and rev-vdW-DF2 by 0.30 eV (59%). A second check judged r²SCAN+rVV10's mean errors by pass marks that we fixed beforehand. Its measurements are mostly of small molecules, and its desorptions mostly of weakly bound ones, near 200 K. The 55 free-energy barriers to desorption from metals were 22% off, mostly too high, which passes, but is no better than guessing one value for all (rev-vdW-DF2 was 30% off, mostly too low, and misses). Without Au and Ag r²SCAN+rVV10's error is 32%, which would miss. The 31 on bare oxides and graphite were 18% off, which passes (rev-vdW-DF2 was 29% off, and misses). The 20 prefactors of desorption were 1.5 decades off, mostly too high, which only just passes, but is no better than guessing one value for all. The 16 free-energy barriers to a first reaction on metals were 26% off, mostly too low, which misses (rev-vdW-DF2 was 26% off, mostly too low, and misses). The 14 free-energy barriers to a layer's decomposition on metals were 51% off, mostly too high, which misses, and is no better than guessing one value for all (rev-vdW-DF2 was 50% off, and misses). The worst was four times too high, in a perfect layer that left its fragments no free site, and 3 more layers gave no value. The 10 chances that a precursor reacts at a collision were 4.2 decades off, too high in 8, which misses, and is no better than guessing one value for all (rev-vdW-DF2 was 4.0 decades off, too high in 8, and misses). About half of those references are our estimates from the dose that saturates a face, whereas the calculation is for its best site. The 12 chances that H₂ or CH₄ reacts at a collision with a metal were 1.6 decades off, too high in 12, which passes (rev-vdW-DF2 was 1.0 decades off, too high in 10, and passes). The 43 full layers' densities were 27% off, which misses. On metals the outcome was right for 42 of 43 molecules that react on heating, and 18 of 27 that leave whole, which misses. Another 5 of its slowest cases hadn't ended. No rate was checked for a precursor of Mo, Ru or Hf, on a native oxide, or for any precursor on a layer.", "Outside the rates, energies are electronic ones, extrapolated to no smearing, with no zero-point, thermal or entropy terms and no spin–orbit coupling. They hold for this slab and coverage, and the slab's size wasn't varied for this case.", "The layer is one small, perfect patch, and its neighbours' rearranging adds noise to every energy. A molecule beside a gap, a step or an earlier loss may go much sooner. One that has made further bonds to the face or to its neighbours, which this layer leaves out, may go much later.", "These are calculated steps on ideal slabs, and no forecast of whether or where a film grows, even where the methods agree. A rule that we built on such steps called 22 of 50 published cases of selective deposition rightly (44%), where always saying “no selectivity” gets 25."], "doubts": ["This is one patch of 1.2 nm² of one glass, whose sites differ from each other and from other patches'.", "Some of these results are doubtful; see the notes after them."], "reactions": [{"sort": "leaving with a proton of the face's", "equation": "C₃H₉OSi* + H* → C₃H₁₀OSi", "reacting_bonds": {"where_the_path's_search_began": "with the proton of an OH bonded to two Hf, for the first molecule that was tried", "bonds_to_form": ["H101–O102"], "bonds_to_break": ["O70–H101"], "bonds_free_to_break_or_stay": ["O102–Hf55"]}, "outcome": "One saddle was found on the path.", "values": [{"quantity": "energy of the highest saddle, from the surface before it", "eV": {"r²SCAN+rVV10": 1.25, "HSE06-D3(BJ)": 1.25, "optB88-vdW": 1.19, "rev-vdW-DF2": 1.17, "ωB97M-V": 1.29}, "agreement": "The slab's 5 methods with dispersion agree on the sign, and span 0.12 eV, or 10% of r²SCAN+rVV10's value."}, {"quantity": "reaction energy with all the products on the surface, from the surface before it", "eV": {"r²SCAN+rVV10": 1.13, "HSE06-D3(BJ)": 1.13, "optB88-vdW": 1.02, "rev-vdW-DF2": 1.03, "ωB97M-V": 1.1}, "agreement": "The slab's 5 methods with dispersion agree on the sign, and span 0.11 eV, or 10% of r²SCAN+rVV10's value."}, {"quantity": "reaction energy with the by-product in the gas, from the surface before it", "eV": {"r²SCAN+rVV10": 2.03, "HSE06-D3(BJ)": 2.1, "optB88-vdW": 2.05, "rev-vdW-DF2": 1.83, "ωB97M-V": 2.05}, "agreement": "The slab's 5 methods with dispersion agree on the sign, and span 0.27 eV, or 13% of r²SCAN+rVV10's value."}, {"quantity": "desorption energy of the by-product, which includes the surface's relaxation afterwards, with no barrier searched for", "eV": {"r²SCAN+rVV10": 0.9, "HSE06-D3(BJ)": 0.97, "optB88-vdW": 1.04, "rev-vdW-DF2": 0.8, "ωB97M-V": 0.95}, "agreement": "The slab's 5 methods with dispersion agree on the sign, and span 0.24 eV, or 27% of r²SCAN+rVV10's value."}], "states": [{"state": "the path's start", "is": "a minimum", "energy_eV": 0.0, "lengths_Å": {"H101–O102": 3.79, "O70–H101": 1.03, "O102–Hf55": 2.02}}, {"state": "the saddle", "is": "a saddle", "energy_eV": 1.25, "lengths_Å": {"H101–O102": 1.18, "O70–H101": 1.26, "O102–Hf55": 2.36}, "angles_deg": {"O70–H101–O102": 151, "Hf55–O102–H101": 65}, "imaginary_wavenumber_per_cm": 721, "bonded_neighbours_Å": {"Hf55": "O81 2.00, O70 2.01, O97 2.18, O94 2.19, O72 2.22, O51 2.25, O102 2.36, H101 2.16", "O70": "H101 1.26, Hf55 2.01, Hf71 2.07", "H101": "O102 1.18, O70 1.26, Hf55 2.16", "O102": "H101 1.18, Si116 1.65, Hf55 2.36"}, "bader_charges_e": {"Hf55": 2.72, "O70": -1.31, "H101": 0.61, "O102": -1.53}, "gap_eV": {"r²SCAN+rVV10": 4.33, "HSE06-D3(BJ)": 5.23}, "dipole_e_Å": 0.73, "other_bonds_since_the_reactants": "O51–Hf55 formed"}, {"state": "the path's end", "is": "a minimum", "energy_eV": 1.13, "lengths_Å": {"H101–O102": 0.99, "O70–H101": 1.77, "O102–Hf55": 2.58}, "bonded_neighbours_Å": {"Hf55": "O70 1.93, O81 2.00, O94 2.19, O72 2.21, O97 2.23, O51 2.25, O102 2.58", "O70": "Hf55 1.93, Hf71 2.03", "H101": "O102 0.99", "O102": "H101 0.99, Si116 1.68, Hf55 2.58"}, "bader_charges_e": {"Hf55": 2.7, "O70": -1.3, "H101": 0.62, "O102": -1.49}, "gap_eV": {"r²SCAN+rVV10": 4.28, "HSE06-D3(BJ)": 5.05}, "dipole_e_Å": 0.87, "other_bonds_since_the_reactants": "O51–Hf55 formed"}, {"state": "the surface after the step", "is": "a minimum", "bonded_neighbours_Å": {"Hf55": "O70 1.91, O81 1.99, O94 2.18, O72 2.19, O51 2.22, O97 2.24", "O70": "Hf55 1.91, Hf71 2.02"}, "bader_charges_e": {"Hf55": 2.68, "O70": -1.3}, "gap_eV": {"r²SCAN+rVV10": 4.18, "HSE06-D3(BJ)": 5.07}, "band_edges_from_the_vacuum_eV": {"r²SCAN+rVV10": {"highest_filled": -5.39, "lowest_empty": -1.21}, "HSE06-D3(BJ)": {"highest_filled": -6.06, "lowest_empty": -0.99}}, "dipole_e_Å": 0.68, "other_bonds_since_the_reactants": "O51–Hf55 formed"}, {"state": "the leaving gas", "is": "a molecule of SiC₃H₁₀O", "lengths_Å": {"H101–O102": 0.96}, "bonded_neighbours_Å": {"H101": "O102 0.96", "O102": "H101 0.96, Si116 1.66"}, "bader_charges_e": {"H101": 0.58, "O102": -1.43}, "homo_lumo_gap_eV": {"r²SCAN+rVV10": 6.58, "HSE06-D3(BJ)": 6.97}}], "vibrations_at_its_top": {"method": "r²SCAN+rVV10, harmonic, with imaginary wavenumbers written as negative", "moving_atoms": "C3H10HfO2Si", "zero_point_energy_less_the_reactants_eV": -0.11, "wavenumbers_per_cm": [3119, 3111, 3097, 3094, 3091, 3078, 3018, 3015, 3005, 1712, 1464, 1451, 1449, 1447, 1440, 1433, 1275, 1267, 1263, 1195, 938, 855, 849, 842, 762, 746, 704, 686, 675, 668, 637, 563, 359, 314, 305, 281, 246, 230, 203, 196, 181, 180, 175, 165, 136, 127, 108, 82, 75, 36, -707]}, "positions_Å": {"the saddle": "Hf55 4.24 4.61 16.56; O70 6.11 5.30 16.34; Hf71 7.36 6.61 15.34; H101 5.90 5.57 17.55; O102 5.21 5.54 18.51; Si116 6.07 5.26 19.89; C117 5.19 3.95 20.90; H118 4.88 3.11 20.29; H119 4.30 4.38 21.36; H120 5.83 3.58 21.70; C121 7.80 4.78 19.37; H122 8.38 4.35 20.18; H123 7.82 4.08 18.54; H124 8.33 5.68 19.02; C125 6.19 6.80 20.93; H126 5.21 7.20 21.19; H127 6.74 7.59 20.41; H128 6.73 6.59 21.86", "the surface after the step": "O51 3.93 2.87 15.03; Hf55 4.36 4.64 16.30; O70 6.11 5.41 16.35; Hf71 7.39 6.62 15.37; O72 5.19 2.96 17.43; O81 3.25 5.26 14.77; O94 3.27 6.36 17.05; O97 2.59 3.52 17.10"}}], "rates": {"about": "Rates are by transition-state theory, from each named method's energies on r²SCAN+rVV10's structures, with a value for each temperature. The spread is the range of the methods' logarithms. rev-vdW-DF2 and optB88-vdW are close kin, so their agreement shows little. Gases are ideal, with their translation, rigid rotation, symmetry number and spin. Calculated vibrations are r²SCAN+rVV10's harmonic ones, of the whole molecule and of the surface's light atoms that it engages. A small imaginary one counts as real, and any under 50 cm⁻¹ is raised to that. Every site is taken to cover 0.2 nm², to match the calculated one, to ignore its neighbours and to trap each molecule that strikes it while it's empty. Desorption follows from that by detailed balance. “At once” marks a constant over kT/h, about 10¹³ s⁻¹, where this theory fails and no spread is given. A reaction's rate is how fast an unreacted site is converted for good, if that were its only reaction. A layer's group that leaves as a molecule counts as lost only once it's in the gas. Tunnelling, other conformers and a weakly bound molecule's free gliding are left out, so the spread isn't the whole error. These are single steps on an ideal face, and not rates of growth.", "celsius": [150, 250, 350, 450], "reactions": [{"equation": "C₃H₉OSi* + H* → C₃H₁₀OSi", "vibrations": "calculated", "over_its_transition_state": {"log10_prefactor_per_second_at_250_C": 13.6, "arrhenius_activation_energy_eV_at_250_C": {"r²SCAN+rVV10": 1.18, "rev-vdW-DF2": 1.09, "optB88-vdW": 1.12, "HSE06-D3(BJ)": 1.18, "ωB97M-V": 1.22}, "log10_rate_constant_per_second": {"r²SCAN+rVV10": [-0.4, 2.3, 4.1, 5.4], "rev-vdW-DF2": [0.6, 3.0, 4.7, 6.0], "optB88-vdW": [0.3, 2.8, 4.6, 5.8], "HSE06-D3(BJ)": [-0.4, 2.3, 4.1, 5.4], "ωB97M-V": [-0.9, 1.9, 3.8, 5.1], "spread": [1.5, 1.1, 0.9, 0.9]}}, "log10_reverse_rate_constant_per_second": {"r²SCAN+rVV10": [12.0, 12.1, 12.1, 12.1], "rev-vdW-DF2": [11.7, 11.8, 11.9, 11.9], "optB88-vdW": [11.4, 11.5, 11.6, 11.7], "HSE06-D3(BJ)": [12.0, 12.0, 12.1, 12.1], "ωB97M-V": [11.1, 11.3, 11.5, 11.6], "spread": [0.9, 0.8, 0.6, 0.5]}, "desorption_of_its_by_product": {"log10_prefactor_per_second_at_250_C": 18.0, "arrhenius_activation_energy_eV_at_250_C": {"r²SCAN+rVV10": 0.8, "rev-vdW-DF2": 0.7, "optB88-vdW": 0.94, "HSE06-D3(BJ)": 0.86, "ωB97M-V": 0.85}, "log10_rate_constant_per_second": {"r²SCAN+rVV10": [8.4, 10.3, 11.5, 12.4], "rev-vdW-DF2": [9.6, 11.3, 12.3, 13.1], "optB88-vdW": [6.9, 9.0, 10.4, 11.5], "HSE06-D3(BJ)": [7.7, 9.7, 11.0, 11.9], "ωB97M-V": [7.9, 9.8, 11.1, 12.1], "spread": [2.7, 2.3, 1.9, 1.6]}}, "log10_rate_per_site_per_second": {"r²SCAN+rVV10": [-4.0, 0.5, 3.4, 5.2], "rev-vdW-DF2": [-1.5, 2.4, 4.6, 5.9], "optB88-vdW": [-4.2, 0.3, 3.3, 5.4], "HSE06-D3(BJ)": [-4.7, -0.1, 3.0, 5.0], "ωB97M-V": [-4.1, 0.4, 3.3, 5.0], "spread": [3.2, 2.5, 1.6, 0.9]}}]}, "notes_on_the_results": {"doubts": ["The layer is crowded, in that its weakest molecule gains 0.3 eV less than a lone one in r²SCAN+rVV10. Any one molecule's loss can relieve that, so a fast loss may only thin the layer."]}, "run_times": ["r²SCAN+rVV10 relaxation, with the learned potential PET-MAD choosing the steps, 2 runs (126 to 141 atoms): 86 to 311 s each on 16 vCPUs (Intel Xeon).", "r²SCAN+rVV10 single point, with a search for lower electronic states, 6 runs (126 to 141 atoms): 117 to 420 s each on 16 vCPUs (AMD EPYC, Intel Xeon).", "search for the step's paths with the learned potential PET-MAD and D3(BJ) (141 atoms): 2,165 s on 32 vCPUs (AMD EPYC).", "r²SCAN+rVV10 search for saddles and their ends in the DFT code, with the learned potential PET-MAD choosing the steps (141 atoms): 812 s on 16 vCPUs (AMD EPYC).", "r²SCAN+rVV10 relaxation of a molecule in the DFT code, with the learned potential PET-MAD choosing the steps (15 atoms): 69 s on 8 vCPUs (Intel Xeon).", "r²SCAN+rVV10 single point of a molecule in the DFT code, with a search for lower electronic states (15 atoms): 33 s on 8 vCPUs (AMD EPYC).", "rev-vdW-DF2 single point of a molecule in the DFT code, with a search for lower electronic states (15 atoms): 23 s on 8 vCPUs (AMD EPYC).", "optB88-vdW single point of a molecule in the DFT code, with a search for lower electronic states (15 atoms): 24 s on 8 vCPUs (AMD EPYC).", "HSE06-D3(BJ) single point of a molecule in the DFT code, with a search for lower electronic states (15 atoms): 31 s on 8 vCPUs (AMD EPYC).", "ωB97M-V single point of a molecule in the DFT code, with a search for lower electronic states (15 atoms): 82 s on 8 vCPUs (AMD EPYC).", "rev-vdW-DF2 single point, with a search for lower electronic states (141 atoms): 145 s on 16 vCPUs (Intel Xeon).", "optB88-vdW single point, with a search for lower electronic states (141 atoms): 213 s on 16 vCPUs (Intel Xeon).", "HSE06-D3(BJ) single point, with a search for lower electronic states (141 atoms): 1,104 s on 16 vCPUs (Intel Xeon).", "ωB97M-V single point, with a search for lower electronic states (141 atoms): 3,647 s on 16 vCPUs (Intel Xeon).", "rev-vdW-DF2 single points on 3 structures in the DFT code, with a search for lower electronic states (141 atoms): 258 s on 16 vCPUs (AMD EPYC).", "optB88-vdW single points on 3 structures in the DFT code, with a search for lower electronic states (141 atoms): 292 s on 16 vCPUs (Intel Xeon).", "HSE06-D3(BJ) single points on 3 structures in the DFT code, with a search for lower electronic states (141 atoms): 3,560 s on 16 vCPUs (Intel Xeon).", "ωB97M-V single points on 3 structures in the DFT code, with a search for lower electronic states (141 atoms): 4,808 s on 16 vCPUs (AMD EPYC).", "r²SCAN+rVV10 force constants by finite differences in the DFT code, 9 runs (126 to 141 atoms): 97 to 2,696 s each on 16 vCPUs (AMD EPYC, Intel Xeon).", "r²SCAN+rVV10 force constants by finite differences in the DFT code (15 atoms): 2,583 s on 8 vCPUs (Intel Xeon)."]}